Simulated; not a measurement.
{"material": "amorphous SiO₂/largely crystalline HfO₂ with an oxide layer of 50% Rb and 50% Sr, at 10.9×10¹⁴ cations/cm²", "family": "thinner and thicker dipole layers between amorphous silica and largely crystalline hafnia", "design": {"dopant": "Rb", "codopant": "Sr", "share": 50, "cations": 12}, "added_cations_1e14_per_cm2": {"Rb": 5.44, "Sr": 5.44}, "method": "Learned potentials made this structure. NEP89 quenched the two films, and PET-MAD relaxed them, and then, with every mass set to 25 u, melted the middle of the stack at 5000 K, held it at 3200 K for 4.5 ps, cooled it to 1400 K in 9 ps and then to 100 K, and relaxed it. r²SCAN at 500 eV (PAW, Γ point, dipole correction) then relaxed it for up to 12 steps, towards 0.12 eV/Å. Atoms tagged 0 stayed where the potentials put them, and those tagged 2 moved as one body. The undoped stacks' and crystalline oxides' values were calculated beforehand in the DFT code, with the same PAW files. A threshold shift is the vacuum step of a blank, which is the same stack with a layer of HfO₂, less this stack's. The blank's layer has as many cations as this one. What HSE06 adds to the blank is taken from a blank with eight. No cell was tested for whether bonds still join the silica to the hafnia.", "check_against_measurements": "At this dose the method failed its check. With La, Al and Y, mean shifts from the blank were 0.37 V off, where predicting no shift gives 0.29, though the three came out in the measured order. From the stack with no layer, which wasn't the check's zero, they were 0.20 V off. The measured values were interpolated or scaled from other doses, and the other elements and quantities are unchecked at this one. No measured shift was compared for Rb. Measured with Sr alone, in other stacks: the most negative of five caps of unknown dose (Kirsch et al., Applied Physics Letters, 2008), whose shifts were 0.25 to 0.6 V in size (Sivasubramani et al., VLSI Symposium 2007).", "limits": "There is no silicon channel, gate metal or fixed charge, and the layer was put at the interface by hand. The potentials have no explicit long-range electrostatics. PET-MAD's energies favour large dipoles more than r²SCAN's do, so it probably exaggerates differences between layers. The slab's free faces can set its gap. The melt's height is fixed by an assumed volume for each oxide, which the added thickness mostly repeats.", "note": "This is one small glass. Its step scatters from glass to glass by 0.6 to 1.2 V, depending on the layer, so only the mean of many is a prediction. A state's shares are as the DFT code divides it among the atoms, and another division would give other shares.", "zero_of_the_shifts": "The blank only adds HfO₂ to HfO₂, which should shift nothing, yet its vacuum step lies 0.41 ± 0.05 V from that of the stack with no layer, for an unknown cause. So the zero of these shifts is unsure by about that much, and those from the blank were mostly more negative than the measured ones.", "threshold_shift_of_all_cells_V": {"mean": -2.36, "standard_error": 0.113, "cells": 120, "mean_from_the_stack_with_no_layer": -1.944}, "r2SCAN": {"vacuum_step_hafnia_less_silica_eV": 0.416, "slab_gap_eV": 2.635, "highest_filled_state_shares": {"Si": 0.01, "O": 0.94, "Hf": 0.04, "Sr": 0.02, "Rb": 0.0}, "lowest_empty_state_shares": {"Si": 0.06, "O": 0.52, "Hf": 0.01, "Sr": 0.21, "Rb": 0.2}, "threshold_shift_V": -2.562, "largest_force_left_eV_per_angstrom": 0.069, "dopants": {"Rb": {"effective_coordination_number": 4.92, "oxygen_bond_angstrom": 2.908, "share_of_its_oxygens_on_Si": 0.73, "share_of_its_oxygens_on_Hf": 0.35}, "Sr": {"effective_coordination_number": 4.96, "oxygen_bond_angstrom": 2.497, "share_of_its_oxygens_on_Si": 0.33, "share_of_its_oxygens_on_Hf": 0.71}}, "Si_O_Si_bridges": 43, "oxygens_on_one_Si": 10, "O_O_bonds": 0}, "structure_from_the_learned_potentials": {"cell_angstrom": [10.5, 10.5, 31.0], "elements": "Si O O Si O O Si O O O O O O O O O O O Si Si O Si O O O O Si Si O O Si O O Si Si O Si O Si Si O O O O Si Si O O O O O O O Si Si O O O Si Si Si O O Si O O O Si O O O Si O Hf Hf O Hf O O O Hf O O Hf O O O O O O Hf Hf Hf O O O O Hf O Hf Hf O O Hf Hf O O Hf O Hf Hf O Hf O Hf O Hf O O O O O Hf O O Hf O O O Hf O O O O O O O O O O O Hf O Hf Sr Rb Rb O Rb Sr Rb O Sr O Sr O O O Rb Rb Sr Sr O O O", "tags": "110110010111001001101111011001000100010100000111100100100011011010001010111222122112212221121211222211121221122221121111221122121121211221221112111111111111111111111", "positions_angstrom": [[5.293, 0.09, 13.342], [3.38, 6.561, 10.048], [6.627, 9.704, 5.596], [0.389, 0.308, 11.594], [7.464, 4.296, 12.805], [6.718, 4.893, 7.79], [4.509, 2.993, 8.503], [5.844, 3.01, 9.496], [7.6, 8.615, 7.887], [0.539, 9.525, 10.612], [3.913, 4.953, 12.301], [6.132, 8.046, 10.154], [5.556, 5.339, 5.452], [1.045, 4.351, 6.113], [3.619, 10.125, 10.168], [8.348, 3.036, 8.453], [1.243, 9.675, 5.726], [7.573, 4.841, 10.285], [0.418, 5.893, 11.096], [0.204, 8.68, 6.503], [4.291, 9.962, 14.457], [5.856, 7.945, 11.734], [4.403, 0.971, 12.196], [0.194, 6.965, 9.914], [4.457, 6.346, 7.572], [6.076, 9.328, 12.591], [3.343, 6.27, 11.649], [7.862, 9.688, 6.672], [9.864, 2.401, 6.416], [0.806, 4.335, 10.717], [4.021, 10.445, 8.612], [7.293, 3.114, 6.004], [2.915, 6.08, 5.479], [1.158, 2.866, 10.066], [3.371, 5.82, 8.635], [4.822, 3.277, 6.923], [7.117, 3.914, 9.033], [6.696, 0.032, 9.677], [1.555, 5.878, 6.369], [7.864, 5.455, 11.802], [3.652, 4.265, 9.052], [3.831, 10.454, 5.492], [1.917, 5.953, 7.95], [3.85, 1.557, 8.702], [6.113, 4.17, 6.451], [3.135, 0.784, 11.208], [6.943, 6.776, 12.198], [9.494, 5.801, 11.919], [9.888, 0.289, 12.792], [1.891, 1.73, 6.345], [5.171, 9.845, 7.63], [2.6, 2.276, 10.675], [8.015, 0.734, 7.161], [0.844, 2.901, 6.849], [8.143, 3.095, 16.946], [9.223, 9.119, 5.994], [2.683, 10.059, 7.777], [0.941, 3.118, 8.463], [10.261, 8.522, 9.606], [7.219, 9.084, 9.425], [2.395, 0.167, 6.29], [1.695, 6.427, 12.022], [7.003, 4.131, 16.319], [8.362, 2.306, 6.982], [1.931, 0.336, 12.182], [4.749, 7.971, 5.573], [0.517, 7.113, 6.111], [4.431, 6.442, 5.958], [8.719, 8.718, 10.065], [0.293, 8.938, 8.11], [0.157, 1.705, 10.665], [5.069, 9.499, 6.031], [8.024, 1.791, 20.568], [4.313, 9.21, 16.369], [6.241, 2.303, 21.332], [3.76, 9.125, 23.728], [4.877, 7.377, 24.017], [6.242, 0.374, 25.49], [5.027, 7.387, 21.916], [3.758, 5.631, 23.729], [4.875, 0.376, 24.014], [2.549, 1.948, 19.633], [2.3, 7.308, 21.335], [7.541, 9.12, 25.118], [3.76, 2.128, 23.727], [10.301, 7.333, 21.943], [9.01, 5.623, 23.729], [6.286, 2.12, 23.531], [8.685, 0.37, 25.54], [8.48, 3.887, 18.386], [9.147, 7.558, 20.155], [2.292, 9.124, 25.122], [1.162, 5.631, 21.312], [3.436, 3.878, 25.541], [8.646, 7.545, 18.26], [4.25, 0.228, 17.655], [8.685, 3.868, 25.539], [4.874, 3.879, 24.015], [8.69, 7.372, 25.546], [7.537, 2.119, 25.116], [9.472, 0.378, 20.071], [5.293, 9.231, 19.676], [2.541, 9.471, 19.643], [2.289, 2.126, 25.117], [3.452, 3.878, 19.511], [0.993, 3.876, 25.491], [9.011, 9.12, 23.728], [1.474, 9.126, 21.397], [4.985, 3.842, 21.927], [10.129, 7.372, 24.02], [10.125, 3.871, 24.016], [1.04, 9.115, 23.538], [7.54, 5.621, 25.118], [7.373, 4.176, 21.181], [6.258, 8.932, 21.349], [3.441, 7.378, 25.548], [1.437, 2.096, 21.448], [7.261, 7.031, 20.762], [6.244, 1.254, 13.846], [5.386, 0.385, 21.715], [6.288, 9.118, 23.534], [6.248, 7.372, 25.491], [3.895, 0.369, 19.907], [2.645, 0.415, 21.68], [6.243, 3.875, 25.489], [2.289, 5.627, 25.121], [0.029, 0.411, 21.868], [1.036, 2.12, 23.533], [2.098, 5.398, 19.446], [9.094, 3.708, 20.299], [6.287, 5.622, 23.533], [3.22, 3.587, 17.597], [1.038, 5.62, 23.535], [10.346, 3.84, 21.931], [2.366, 3.881, 21.421], [3.435, 0.378, 25.54], [9.009, 2.119, 23.725], [5.928, 8.175, 16.685], [0.998, 7.371, 25.496], [0.994, 0.376, 25.49], [9.617, 0.326, 18.154], [5.921, 5.604, 21.387], [5.019, 5.365, 19.579], [10.125, 0.37, 24.016], [0.92, 1.899, 17.694], [5.592, 5.998, 14.659], [0.396, 5.804, 17.339], [7.378, 1.661, 17.114], [1.758, 8.617, 13.897], [6.915, 5.975, 17.961], [9.946, 3.28, 13.592], [0.026, 2.241, 19.906], [5.145, 2.371, 16.85], [8.002, 9.472, 20.482], [7.265, 9.776, 18.046], [2.906, 7.965, 16.567], [9.947, 5.615, 20.03], [0.022, 9.046, 20.008], [7.927, 1.449, 11.294], [8.54, 0.141, 15.085], [5.402, 3.212, 12.248], [3.454, 7.378, 19.137], [9.601, 2.944, 16.221], [5.124, 2.249, 19.678], [4.318, 7.506, 12.192]]}, "structure_after_r2SCAN": {"cell_angstrom": [10.5, 10.5, 31.0], "elements": "Si O O Si O O Si O O O O O O O O O O O Si Si O Si O O O O Si Si O O Si O O Si Si O Si O Si Si O O O O Si Si O O O O O O O Si Si O O O Si Si Si O O Si O O O Si O O O Si O Hf Hf O Hf O O O Hf O O Hf O O O O O O Hf Hf Hf O O O O Hf O Hf Hf O O Hf Hf O O Hf O Hf Hf O Hf O Hf O Hf O O O O O Hf O O Hf O O O Hf O O O O O O O O O O O Hf O Hf Sr Rb Rb O Rb Sr Rb O Sr O Sr O O O Rb Rb Sr Sr O O O", "tags": "110110010111001001101111011001000100010100000111100100100011011010001010111222122112212221121211222211121221122221121111221122121121211221221112111111111111111111111", "positions_angstrom": [[5.348, 0.033, 13.331], [3.389, 6.553, 10.049], [6.627, 9.704, 5.596], [0.443, 0.329, 11.599], [7.573, 4.247, 12.786], [6.718, 4.893, 7.79], [4.509, 2.993, 8.503], [5.852, 3.004, 9.471], [7.6, 8.615, 7.887], [0.574, 9.567, 10.587], [3.925, 4.907, 12.283], [6.176, 8.01, 10.143], [5.556, 5.339, 5.452], [1.045, 4.351, 6.113], [3.658, 10.129, 10.17], [8.348, 3.036, 8.453], [1.243, 9.675, 5.726], [7.605, 4.843, 10.265], [0.472, 5.904, 11.097], [0.204, 8.68, 6.503], [4.314, 9.907, 14.405], [5.904, 7.898, 11.726], [4.476, 0.967, 12.194], [0.256, 6.987, 9.921], [4.457, 6.346, 7.572], [6.127, 9.286, 12.561], [3.377, 6.241, 11.653], [7.862, 9.688, 6.672], [9.864, 2.401, 6.416], [0.877, 4.36, 10.692], [4.021, 10.445, 8.612], [7.293, 3.114, 6.004], [2.915, 6.08, 5.479], [1.201, 2.878, 10.07], [3.371, 5.82, 8.635], [4.822, 3.277, 6.923], [7.117, 3.914, 9.033], [6.73, 0.012, 9.674], [1.555, 5.878, 6.369], [7.919, 5.424, 11.786], [3.652, 4.265, 9.052], [3.831, 10.454, 5.492], [1.917, 5.953, 7.95], [3.85, 1.557, 8.702], [6.113, 4.17, 6.451], [3.194, 0.796, 11.222], [6.998, 6.74, 12.192], [9.542, 5.799, 11.894], [9.941, 0.285, 12.793], [1.891, 1.73, 6.345], [5.171, 9.845, 7.63], [2.638, 2.275, 10.674], [8.015, 0.734, 7.161], [0.844, 2.901, 6.849], [8.261, 3.17, 16.913], [9.223, 9.119, 5.994], [2.683, 10.059, 7.777], [0.941, 3.118, 8.463], [10.3, 8.531, 9.62], [7.252, 9.061, 9.437], [2.395, 0.167, 6.29], [1.737, 6.428, 12.037], [7.11, 4.206, 16.293], [8.362, 2.306, 6.982], [1.985, 0.336, 12.185], [4.749, 7.971, 5.573], [0.517, 7.113, 6.111], [4.431, 6.442, 5.958], [8.754, 8.699, 10.061], [0.293, 8.938, 8.11], [0.195, 1.733, 10.685], [5.069, 9.499, 6.031], [8.148, 1.864, 20.541], [4.364, 9.268, 16.363], [6.375, 2.383, 21.324], [3.887, 9.201, 23.718], [5.004, 7.453, 24.007], [6.369, 0.45, 25.479], [5.156, 7.464, 21.892], [3.885, 5.707, 23.719], [5.002, 0.452, 24.004], [2.678, 2.023, 19.657], [2.402, 7.388, 21.356], [7.668, 9.196, 25.108], [3.887, 2.204, 23.717], [10.402, 7.416, 21.919], [9.137, 5.699, 23.719], [6.413, 2.196, 23.521], [8.812, 0.446, 25.53], [8.641, 3.96, 18.335], [9.264, 7.639, 20.132], [2.419, 9.2, 25.112], [1.258, 5.721, 21.315], [3.563, 3.954, 25.531], [8.763, 7.627, 18.231], [4.319, 0.286, 17.625], [8.812, 3.944, 25.529], [5.002, 3.955, 24.005], [8.817, 7.448, 25.536], [7.664, 2.195, 25.105], [9.596, 0.448, 20.033], [5.42, 9.32, 19.674], [2.668, 9.546, 19.667], [2.416, 2.202, 25.107], [3.542, 3.979, 19.554], [1.12, 3.952, 25.481], [9.138, 9.196, 23.718], [1.573, 9.202, 21.401], [5.107, 3.916, 21.902], [10.256, 7.448, 24.01], [10.252, 3.947, 24.006], [1.167, 9.191, 23.528], [7.667, 5.697, 25.108], [7.49, 4.249, 21.128], [6.385, 9.008, 21.345], [3.568, 7.454, 25.538], [1.54, 2.169, 21.452], [7.368, 7.103, 20.708], [6.329, 1.159, 13.865], [5.508, 0.462, 21.705], [6.415, 9.194, 23.524], [6.375, 7.448, 25.481], [4.001, 0.445, 19.97], [2.767, 0.493, 21.706], [6.37, 3.951, 25.479], [2.416, 5.703, 25.111], [0.143, 0.488, 21.843], [1.163, 2.196, 23.523], [2.22, 5.508, 19.466], [9.221, 3.77, 20.273], [6.414, 5.698, 23.523], [3.272, 3.675, 17.629], [1.165, 5.696, 23.525], [10.452, 3.902, 21.908], [2.467, 3.965, 21.422], [3.562, 0.454, 25.529], [9.136, 2.195, 23.715], [5.959, 8.212, 16.706], [1.125, 7.447, 25.486], [1.121, 0.452, 25.48], [9.734, 0.391, 18.111], [6.051, 5.677, 21.391], [5.131, 5.42, 19.58], [10.252, 0.446, 24.006], [1.063, 1.986, 17.688], [5.704, 6.13, 14.768], [0.582, 5.949, 17.349], [7.49, 1.745, 17.114], [1.722, 8.608, 13.995], [7.06, 6.018, 18.015], [10.115, 3.35, 13.596], [0.153, 2.307, 19.874], [5.251, 2.452, 17.053], [8.123, 9.544, 20.455], [7.344, 9.831, 18.04], [2.942, 8.049, 16.571], [10.055, 5.686, 20.011], [0.143, 9.122, 19.979], [7.929, 1.428, 11.35], [8.753, 0.285, 15.2], [5.464, 3.197, 12.612], [3.62, 7.464, 19.208], [9.696, 2.991, 16.148], [5.252, 2.314, 19.662], [4.375, 7.459, 12.18]]}, "run_times": ["melt and quench of 2 cells with the learned potential PET-MAD, 64 runs (165 atoms): 2,137 to 5,387 s each on 4 vCPUs (AMD EPYC, Intel Xeon).", "r²SCAN relaxation, 121 runs (165 atoms): 129 to 1,321 s each on 16 vCPUs (AMD EPYC, Intel Xeon).", "HSE06 single point, 4 runs (165 atoms): 450 to 978 s each on 16 vCPUs (AMD EPYC, Intel Xeon)."]}